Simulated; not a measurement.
{"subject": "A step of wet etching: the Si–N bond of Si(OH)–NH at a corner of the cage Si₄(NH)₆, whose other corners bear H, attacked in water by HF with H₃O⁺, with 3 further water molecules", "context": "The cluster is a free molecule that stands for one site of silicon nitride, with no lattice to hold it. The etchant is met in acidified HF. Clusters and etchants are crossed systematically, so this needn't be a workable etch, and one step's rate isn't a film's etch rate.", "cluster_smiles": "O[Si:1]12N[SiH]3N[SiH](N[SiH](N3)[NH:2]1)N2", "etchant_smiles": "[FH:3].[OH3+]", "numbered_atoms": "1 is the centre, 2 leaves it, and 3 or an atom like it attacks. Protons on N, O, S and halogens are free to move, so the names are of the starting forms.", "total_charge": 1, "method": {"search": "A learned potential (OrbMol-v2), with a correction for the solvent that we fitted to DFT, searched at random for the complexes, intermediates and saddles, with protons passing directly or by way of the other molecules. It kept only paths on which the named etchant breaks the named bond, though a water may bind the centre too, and which leave the cluster's other bonds whole. So an attack by another of the molecules, on another bond or on a capping group may be faster. Most of that search ran on a quicker network that we taught to copy the potential, which then refined the lowest. All structures are closed shells, so no path by way of radicals, or of the solid's own electrons and holes, was searched.", "structures_and_vibrations": "B3LYP-D4 in PySCF, in a C-PCM continuum of water with SMD's radii (but at least 2 Å for metals), then converged the lowest candidates, followed each saddle downhill to both its ends by relaxations in short steps, and gave the vibrations, by differences of its forces. Its basis is def2-SVP on H to F, and def2-TZVP on heavier atoms without the main groups' f functions, with diffuse functions on N, chalcogens and halogens. Every structure, vibration and energy here is from DFT or beyond. ", "energies": "Final energies are single points by PySCF, in the def2-TZVPD basis with density fitting, in SMD's continuum of water at 25 °C, with SMD18's radii for Br and I and at least 2 Å for each metal. Elements past Kr have def2's scalar-relativistic core potentials, and there is no other relativity, no spin–orbit coupling and no counterpoise correction. The second continuum is C-PCM, with 1.2 times the van der Waals radii (1.32 Å for H, and at least 2.4 Å for metals) and no surface tensions. The values in a vacuum are on the same structures. There most ions with two or more negative charges don't bind their last electrons, which only the basis holds in. CCSD(T) is a composite estimate of its basis limit in a vacuum, with ωB97M-V's solvation energy added: Hartree–Fock in quadruple zeta, MP2's correlation extrapolated from triple and quadruple zeta (both by PySCF), and Psi4's DLPNO-CCSD(T) less its local MP2 in triple zeta, with its normal cut-offs, but for a tight one on pairs and looser ones on triples. The bases are jun-cc-pV(n+d)Z for H, B to F and Al to Cl, cc-pwCVnZ for the d block, and aug-cc-pwCVnZ less its highest diffuse shell for the heavier p block, with core potentials from Cu on. The d block's outer cores and the heavier p block's d shells are correlated, and other cores are frozen. On 14 small reactions of ours, the local approximation was 0.014 eV (0.6% of their mean size) from canonical CCSD(T) on average, and at most 0.04 eV (3%), and bound every complex a little too weakly.", "charges_and_bond_orders": "Charges, Wiberg's bond orders (both in intrinsic atomic orbitals) and frontier levels are ωB97M-V's in SMD. Atoms are numbered by their lines in that point's own structure, and angles are in degrees.", "free_energies": "A free energy adds to each method's energy the zero-point and thermal terms of a rigid rotor and harmonic oscillator, with Grimme's free-rotor entropy for soft modes, at 1 mol/L. Each state is the lowest arrangement that was found for it, with no symmetry number or entropy of conformers, so values are for one bond. Changes of conformer and of hydrogen bonds, the moves of protons away from an intermediate's centre or within the reactants' and products' complexes, and a metal's uptake of water are all taken to be fast.", "barriers_and_rates": "The barrier is the largest rise in free energy along the path, from the separate reactants, their complex, or any intermediate that is reached before that rise's top. B3LYP-D4, with estimated thermal terms, judges which minima off the path are so reached. But where such a minimum seemed deep enough to raise the barrier, and its way in lay within about 30 kJ/mol of that top, ωB97M-V at 25 °C settles it for all methods. Every method's barrier is along the path that is lowest by ωB97M-V, which needn't be its own lowest. Rates are Eyring's, with no tunnelling or recrossing. The continuum is that of pure water at 25 °C at every temperature, which is a rough stand-in for a hot or concentrated bath, and its own entropy is counted in the energy. Bringing molecules together costs a gas's entropy here, so a barrier from the separate reactants probably grows too fast with temperature, by roughly 15 kJ/mol in 100 K, and these rates give no reliable activation energy."}, "known_errors": "These calculations missed their check against measurements, in every method. On 31 measured rates of molecules in water, ωB97M-V's barriers are 13 kJ/mol (17%) off on average, which is over a hundredfold in rate. It orders 49 of 53 clearly different pairs of molecules' rates rightly, but its differences are about as far off as the measured ones are large. Against 19 etch rates of Si, Ge and their compounds, each taken as one site's barrier, it's 27 kJ/mol (30%) off, and orders only 16 of 21 clear pairs rightly, so it doesn't predict selectivities. Its 22 activation energies are 30 kJ/mol (51%) too low on average. No molecule tested an oxidation, fluoride's attack on Si, or any bond of Si or Ge but Si–O, and nothing tested HfO₂, ZrO₂, a low-k film or any III–V compound but AlN. For Si–N bonds, ωB97M-V's barriers are 38 kJ/mol (40%) too low on average against six etch rates of silicon nitride, and they wrongly make it faster than silica in dilute HF. In our own tests, three new searches in place of the one, with an earlier and less thorough way of following them up, moved 102 barriers by 4 kJ/mol (6%) on average, 13 of them by over 10, and by at most 26. Converging and vibrating the structures again in a triple-zeta basis on every atom moved 21 smaller cases' barriers by 1.2 kJ/mol (1.4%) on average, and by at most 4. The forces leave out the grid's response. Adding it, on a finer grid, moved 34 structures' free energies by 0.3 kJ/mol on average (0.4% of a typical barrier), and by at most 3.", "separate_reactants": {"about": "The zero of every level is the cluster alone at 1 mol/L, and the etchant together with its waters at 1 mol/L, each in the continuum. That leaves out the coming together of HF and H₃O⁺ from a dilute bath, whose free energy is +21 kJ/mol by ωB97M-V at 1 mol/L, from three waters round each.", "cluster": {"centre": "Si2", "centre's_charge": 1.79, "centre's_neighbours": [{"atoms": "Si2–N10", "group": "NH(Si), which leaves", "length_ang": 1.742, "bond_order": 0.73, "charge": -1.21, "hydrogen_bonds_accepted": 0}, {"atoms": "Si2–O1", "group": "OH", "length_ang": 1.64, "bond_order": 0.78, "charge": -0.89, "hydrogen_bonds_accepted": 0, "angle_from_the_leaving_atom": 107}, {"atoms": "Si2–N3", "group": "NH(Si)", "length_ang": 1.741, "bond_order": 0.74, "charge": -1.21, "hydrogen_bonds_accepted": 0, "angle_from_the_leaving_atom": 109}, {"atoms": "Si2–N11", "group": "NH(Si)", "length_ang": 1.732, "bond_order": 0.76, "charge": -1.21, "hydrogen_bonds_accepted": 0, "angle_from_the_leaving_atom": 107}], "highest_filled_eV": -9.28, "lowest_empty_eV": 0.709}, "etchant_with_its_waters": {"molecules": "HF + H₃O⁺ + 3 H₂O", "highest_filled_eV": -12.274, "imaginary_modes_counted_as_real_per_cm": ["30i"]}}, "mechanism": "direct: no adduct of the new group was found to lie on the path", "lowest_path_found": [{"point": "the reactants' complex", "molecules": "Si₄H₁₁N₆O⁺ + HF + 4 H₂O", "free_energy_at_25_C_kJ_per_mol": {"ωB97M-V": -28.2, "PBE0-D3(BJ)": -36.6, "r²SCAN-D4": -32.1, "LC-ωPBE-D3(BJ)": -33.7, "ωB97M-V in C-PCM": -35.6}, "energy_without_thermal_terms_by_ωB97M-V_kJ_per_mol": -98.4, "centre": "Si2", "centre's_charge": 1.81, "centre's_neighbours": [{"atoms": "Si2–N10", "group": "NH₂(Si), which leaves", "length_ang": 1.856, "bond_order": 0.56, "charge": -0.96, "hydrogen_bonds_accepted": 0}, {"atoms": "Si2–O1", "group": "OH", "length_ang": 1.597, "bond_order": 0.89, "charge": -0.91, "hydrogen_bonds_accepted": 0, "angle_from_the_leaving_atom": 105}, {"atoms": "Si2–N3", "group": "NH(Si)", "length_ang": 1.729, "bond_order": 0.75, "charge": -1.19, "hydrogen_bonds_accepted": 1, "angle_from_the_leaving_atom": 104}, {"atoms": "Si2–N11", "group": "NH(Si)", "length_ang": 1.706, "bond_order": 0.8, "charge": -1.2, "hydrogen_bonds_accepted": 0, "angle_from_the_leaving_atom": 103}]}, {"point": "saddle 1", "what": "Between the two ends of its descents, Si2–F12 forms and Si2–N10 breaks.", "unstable_mode_per_cm": "105i", "that_mode_mostly_changes": ["Si2–F12"], "free_energy_at_25_C_kJ_per_mol": {"ωB97M-V": -16.7, "PBE0-D3(BJ)": -13.7, "r²SCAN-D4": -16.9, "LC-ωPBE-D3(BJ)": -19.4, "ωB97M-V in C-PCM": -21.5}, "energy_without_thermal_terms_by_ωB97M-V_kJ_per_mol": -90.4, "centre": "Si2", "centre's_charge": 1.8, "centre's_neighbours": [{"atoms": "Si2–N10", "group": "NH₂(Si), which leaves", "length_ang": 1.888, "bond_order": 0.53, "charge": -0.95, "hydrogen_bonds_accepted": 0}, {"atoms": "Si2–O1", "group": "OH", "length_ang": 1.606, "bond_order": 0.87, "charge": -0.89, "hydrogen_bonds_accepted": 0, "angle_from_the_leaving_atom": 100}, {"atoms": "Si2–N3", "group": "NH(Si)", "length_ang": 1.72, "bond_order": 0.75, "charge": -1.2, "hydrogen_bonds_accepted": 0, "angle_from_the_leaving_atom": 98}, {"atoms": "Si2–N11", "group": "NH(Si)", "length_ang": 1.726, "bond_order": 0.75, "charge": -1.2, "hydrogen_bonds_accepted": 0, "angle_from_the_leaving_atom": 99}, {"atoms": "Si2–F12", "group": "F", "length_ang": 2.552, "bond_order": 0.12, "charge": -0.66, "hydrogen_bonds_accepted": 3, "angle_from_the_leaving_atom": 176}]}, {"point": "the products' complex", "molecules": "Si₄H₁₂N₆OF⁺ + 4 H₂O", "free_energy_at_25_C_kJ_per_mol": {"ωB97M-V": -153.5, "PBE0-D3(BJ)": -152.1, "r²SCAN-D4": -155.3, "LC-ωPBE-D3(BJ)": -149.9, "ωB97M-V in C-PCM": -162.9}, "energy_without_thermal_terms_by_ωB97M-V_kJ_per_mol": -227.1, "centre": "Si2", "centre's_charge": 1.9, "centre's_neighbours": [{"atoms": "Si2–N10", "group": "NH₃(Si), which leaves", "length_ang": 5.15, "bond_order": 0, "charge": -0.81, "hydrogen_bonds_accepted": 0}, {"atoms": "Si2–O1", "group": "OH", "length_ang": 1.622, "bond_order": 0.81, "charge": -0.92, "hydrogen_bonds_accepted": 0}, {"atoms": "Si2–N3", "group": "NH(Si)", "length_ang": 1.716, "bond_order": 0.77, "charge": -1.21, "hydrogen_bonds_accepted": 1}, {"atoms": "Si2–N11", "group": "NH(Si)", "length_ang": 1.718, "bond_order": 0.77, "charge": -1.21, "hydrogen_bonds_accepted": 1}, {"atoms": "Si2–F12", "group": "F", "length_ang": 1.623, "bond_order": 0.61, "charge": -0.59, "hydrogen_bonds_accepted": 0}]}], "barrier": {"at_25_C_kJ_per_mol": {"ωB97M-V": 11.5, "PBE0-D3(BJ)": 22.9, "r²SCAN-D4": 15.3, "LC-ωPBE-D3(BJ)": 14.3, "ωB97M-V in C-PCM": 14.1}, "range_over_the_methods_kJ_per_mol": 11.4, "that_range_as_percent_of_ωB97M-V's_barrier": 99, "by_ωB97M-V_it_runs": "from the reactants' complex to saddle 1", "its_parts_by_ωB97M-V_kJ_per_mol": {"energy_in_a_vacuum": 10.5, "the_continuum": -2.4, "zero_point_energy": 3.0, "thermal_enthalpy": 0.6, "minus_T_times_entropy": -0.2}, "the_same_rise_by_the_structures'_B3LYP-D4_kJ_per_mol": 20.7}, "rates": [{"celsius": 25, "barrier_by_ωB97M-V_kJ_per_mol": 11.5, "log10_of_the_rate_per_second_with_1_mol_per_L_of_etchant_with_its_parts_together": {"ωB97M-V": 10.8, "PBE0-D3(BJ)": 8.8, "r²SCAN-D4": 10.1, "LC-ωPBE-D3(BJ)": 10.3, "ωB97M-V in C-PCM": 10.3}}, {"celsius": 80, "barrier_by_ωB97M-V_kJ_per_mol": 11.3, "log10_of_the_rate_per_second_with_1_mol_per_L_of_etchant_with_its_parts_together": {"ωB97M-V": 11.2, "PBE0-D3(BJ)": 9.5, "r²SCAN-D4": 10.6, "LC-ωPBE-D3(BJ)": 10.8, "ωB97M-V in C-PCM": 10.8}}], "another_path": {"mechanism": "associative: the centre takes a new group, and the bond breaks afterwards", "points": ["the reactants' complex", {"point": "saddle 2", "what": "Between the two ends of its descents, Si2–F12 forms.", "unstable_mode_per_cm": "127i", "that_mode_mostly_changes": ["Si2–F12"], "free_energy_at_25_C_kJ_per_mol": {"ωB97M-V": -12.4, "PBE0-D3(BJ)": -12.7, "r²SCAN-D4": -12.3, "LC-ωPBE-D3(BJ)": -16.7, "ωB97M-V in C-PCM": -17.6}, "energy_without_thermal_terms_by_ωB97M-V_kJ_per_mol": -84.9, "centre": "Si2", "centre's_charge": 1.81, "centre's_neighbours": [{"atoms": "Si2–N10", "group": "NH₂(Si), which leaves", "length_ang": 1.869, "bond_order": 0.55, "charge": -0.95, "hydrogen_bonds_accepted": 0}, {"atoms": "Si2–O1", "group": "OH", "length_ang": 1.619, "bond_order": 0.84, "charge": -0.89, "hydrogen_bonds_accepted": 0, "angle_from_the_leaving_atom": 101}, {"atoms": "Si2–N3", "group": "NH(Si)", "length_ang": 1.716, "bond_order": 0.76, "charge": -1.21, "hydrogen_bonds_accepted": 0, "angle_from_the_leaving_atom": 101}, {"atoms": "Si2–N11", "group": "NH(Si)", "length_ang": 1.721, "bond_order": 0.75, "charge": -1.2, "hydrogen_bonds_accepted": 0, "angle_from_the_leaving_atom": 100}, {"atoms": "Si2–F12", "group": "F", "length_ang": 2.614, "bond_order": 0.1, "charge": -0.68, "hydrogen_bonds_accepted": 2, "angle_from_the_leaving_atom": 170}]}, {"point": "intermediate 1", "what": "an adduct", "molecules": "Si₄H₁₂N₆OF⁺ + 4 H₂O", "free_energy_at_25_C_kJ_per_mol": {"ωB97M-V": -88.1, "PBE0-D3(BJ)": -82.0, "r²SCAN-D4": -81.3, "LC-ωPBE-D3(BJ)": -88.8, "ωB97M-V in C-PCM": -96.7}, "energy_without_thermal_terms_by_ωB97M-V_kJ_per_mol": -155.9, "centre": "Si2", "centre's_charge": 1.83, "centre's_neighbours": [{"atoms": "Si2–N10", "group": "NH₂(Si), which leaves", "length_ang": 2.158, "bond_order": 0.32, "charge": -0.96, "hydrogen_bonds_accepted": 0}, {"atoms": "Si2–O1", "group": "OH", "length_ang": 1.66, "bond_order": 0.75, "charge": -0.9, "hydrogen_bonds_accepted": 0, "angle_from_the_leaving_atom": 81}, {"atoms": "Si2–N3", "group": "NH(Si)", "length_ang": 1.743, "bond_order": 0.72, "charge": -1.19, "hydrogen_bonds_accepted": 0, "angle_from_the_leaving_atom": 88}, {"atoms": "Si2–N11", "group": "NH(Si)", "length_ang": 1.743, "bond_order": 0.72, "charge": -1.2, "hydrogen_bonds_accepted": 0, "angle_from_the_leaving_atom": 88}, {"atoms": "Si2–F12", "group": "F", "length_ang": 1.708, "bond_order": 0.51, "charge": -0.61, "hydrogen_bonds_accepted": 1, "angle_from_the_leaving_atom": 173}]}, {"point": "saddle 3", "what": "Between the two ends of its descents, Si2–N10 breaks.", "unstable_mode_per_cm": "121i", "that_mode_mostly_changes": ["Si2–N10"], "free_energy_at_25_C_kJ_per_mol": {"ωB97M-V": -89.7, "PBE0-D3(BJ)": -82.1, "r²SCAN-D4": -82.3, "LC-ωPBE-D3(BJ)": -88.2, "ωB97M-V in C-PCM": -99.8}, "energy_without_thermal_terms_by_ωB97M-V_kJ_per_mol": -153.6, "note": "By ωB97M-V, with the thermal terms, it lies under a neighbouring minimum, and so is no barrier from that side.", "centre": "Si2", "centre's_charge": 1.85, "centre's_neighbours": [{"atoms": "Si2–N10", "group": "NH₂(Si), which leaves", "length_ang": 2.354, "bond_order": 0.22, "charge": -0.98, "hydrogen_bonds_accepted": 0}, {"atoms": "Si2–O1", "group": "OH", "length_ang": 1.651, "bond_order": 0.76, "charge": -0.9, "hydrogen_bonds_accepted": 0, "angle_from_the_leaving_atom": 78}, {"atoms": "Si2–N3", "group": "NH(Si)", "length_ang": 1.731, "bond_order": 0.74, "charge": -1.2, "hydrogen_bonds_accepted": 0, "angle_from_the_leaving_atom": 86}, {"atoms": "Si2–N11", "group": "NH(Si)", "length_ang": 1.731, "bond_order": 0.74, "charge": -1.2, "hydrogen_bonds_accepted": 0, "angle_from_the_leaving_atom": 86}, {"atoms": "Si2–F12", "group": "F", "length_ang": 1.683, "bond_order": 0.53, "charge": -0.6, "hydrogen_bonds_accepted": 1, "angle_from_the_leaving_atom": 173}]}, "the products' complex"], "barrier_at_25_C_kJ_per_mol": {"ωB97M-V": 15.8, "PBE0-D3(BJ)": 23.9, "r²SCAN-D4": 19.9, "LC-ωPBE-D3(BJ)": 17.0, "ωB97M-V in C-PCM": 18.0}}, "net_reaction": {"about": "That bond's reaction with the neutral reagent, between separate molecules in the continuum with no explicit water, each at 1 mol/L but for water, which is pure. Against eight measured equilibria, ωB97M-V's net reactions are 28 kJ/mol (109%) too favourable for the four in which HF replaces a borate's OH, and 6 (47%) off on average for the rest. Against the NBS tables (Wagman et al., J. Phys. Chem. Ref. Data 11, Suppl. 2, 1982), ωB97M-V in SMD hydrates a lone HF 14 kJ/mol (43%) too weakly, and a water 4 kJ/mol (16%) too strongly, which by itself makes the side with HF too high.", "smiles": "F + O[Si]12N[SiH]3N[SiH](N[SiH](N3)N1)N2 >> N[SiH]1N[SiH]2N[SiH](N1)N[Si](O)(F)N2", "free_energy_at_25_C_kJ_per_mol": {"ωB97M-V": -123.2, "PBE0-D3(BJ)": -125.0, "r²SCAN-D4": -135.8, "LC-ωPBE-D3(BJ)": -120.7, "CCSD(T)": -124.2, "ωB97M-V in C-PCM": -122.8}, "energy_without_thermal_terms_by_ωB97M-V_kJ_per_mol": -162.6}, "other_saddles_or_held_points": {"about": "These are the structures' own B3LYP-D4 energies, with no thermal terms, above the reactants' complex. None is on the paths above.", "list": [{"between": ["the products' complex", "an adduct"], "is_a_saddle": true, "energy_kJ_per_mol": -43.7, "changing_bonds_ang": ["Si–N 2.83"]}, {"between": ["an adduct", "an adduct"], "is_a_saddle": true, "energy_kJ_per_mol": 2.2, "changing_bonds_ang": ["N–H 1.42", "O–H 1.27", "O–H 1.15", "O–H 1.14"]}, {"between": ["an adduct", "an adduct"], "is_a_saddle": true, "energy_kJ_per_mol": 6.9, "changing_bonds_ang": ["Si–O 3.08"]}, {"between": ["the reactants' complex", "an adduct"], "is_a_saddle": true, "energy_kJ_per_mol": 32.1, "changing_bonds_ang": ["Si–F 2.64"]}]}, "starts_in_the_search": 9439, "series": ["SiR with three bridges to the cage Si₄(NH)₆, in which what changes is the group R on the centre", "Si(OH)–NH at a corner of the cage Si₄(NH)₆, whose other corners bear H with each etchant"], "structures_ang": {"the separate cluster": ["O -0.471 0.490 3.130", "Si -0.178 0.280 1.530", "N -0.649 1.654 0.571", "Si -0.497 1.411 -1.148", "N 1.178 1.017 -1.428", "Si 1.766 -0.372 -0.566", "N 0.740 -1.706 -1.033", "Si -0.952 -1.467 -0.688", "N -1.400 -0.021 -1.558", "N -1.098 -1.107 1.015", "N 1.479 -0.026 1.129", "H -0.123 1.284 3.564", "H -1.540 2.064 0.862", "H -0.935 2.589 -1.921", "H 1.811 1.819 -1.364", "H 3.190 -0.665 -0.810", "H 1.114 -2.621 -0.771", "H -1.772 -2.630 -1.077", "H -1.519 -0.163 -2.565", "H -2.061 -1.134 1.363", "H 1.919 -0.696 1.766"], "the reactants' complex": ["O 0.922 0.116 2.515", "Si -0.116 -0.197 1.342", "N 0.350 -1.467 0.266", "Si -0.854 -1.992 -0.903", "N -1.342 -0.535 -1.733", "Si -1.984 0.757 -0.734", "N -3.303 0.057 0.158", "Si -3.002 -1.389 1.019", "N -2.255 -2.527 -0.011", "N -1.621 -0.870 2.194", "N -0.731 1.100 0.421", "F 0.947 2.831 -1.724", "O 0.950 0.728 -2.878", "O 2.666 -0.579 -1.223", "O 3.220 1.985 -0.296", "O 2.864 1.801 2.357", "H 1.681 0.792 2.455", "H 0.801 -2.260 0.735", "H -0.341 -3.044 -1.788", "H -1.942 -0.751 -2.538", "H -2.380 1.937 -1.512", "H -3.956 0.712 0.595", "H -4.099 -1.889 1.851", "H -2.304 -3.511 0.264", "H -1.978 -0.169 2.861", "H -0.038 1.794 0.121", "H 0.938 1.932 -2.251", "H -1.340 -1.673 2.778", "H 1.677 0.224 -2.433", "H 0.128 0.256 -2.581", "H 1.934 -0.957 -0.678", "H 3.271 -1.312 -1.414", "H 3.132 1.053 -0.599", "H 2.467 2.437 -0.725", "H 3.010 1.937 1.379", "H 2.625 2.672 2.710"], "saddle 1": ["O 1.119 -2.263 1.270", "Si 0.134 -1.323 0.419", "N -0.331 0.208 1.050", "Si -1.668 1.025 0.370", "N -1.354 0.975 -1.455", "Si -1.143 -0.712 -2.190", "N -2.604 -1.492 -1.747", "Si -3.028 -1.548 -0.090", "N -3.081 0.055 0.505", "N -1.493 -2.242 0.697", "N 0.165 -1.375 -1.305", "F 2.286 -0.061 -0.118", "O 1.242 1.917 -1.603", "O 2.215 1.680 1.810", "O 3.722 -1.945 0.854", "O 1.306 3.847 0.418", "H 2.115 -2.203 1.196", "H 0.410 0.777 1.474", "H -1.820 2.417 0.796", "H -2.072 1.510 -1.964", "H -0.908 -0.578 -3.629", "H -2.967 -2.217 -2.369", "H -4.171 -2.397 0.250", "H -3.721 0.260 1.276", "H -1.358 -3.214 0.384", "H 1.096 -1.164 -1.675", "H 2.397 1.009 1.099", "H 1.261 2.681 -0.981", "H 1.685 1.189 -1.101", "H -0.422 1.465 -1.607", "H -1.630 -2.308 1.716", "H 2.944 1.617 2.445", "H 4.231 -1.648 1.624", "H 3.381 -1.116 0.421", "H 0.407 4.027 0.733", "H 1.653 3.149 1.026"], "the products' complex": ["O -3.160 -0.993 -0.063", "Si -2.451 0.161 0.828", "N -1.755 1.447 -0.069", "Si -0.405 2.394 0.506", "N -0.354 2.136 2.215", "Si -0.009 0.514 2.703", "N 1.591 0.168 2.124", "Si 2.231 0.753 0.655", "N 1.103 1.786 -0.105", "N 2.458 -0.668 -0.492", "N -1.235 -0.433 1.887", "F -3.715 0.718 1.680", "O -0.820 0.193 -2.667", "O -1.591 -2.329 -1.798", "O 1.868 0.136 -3.115", "O 0.276 -2.392 0.162", "H -2.631 -1.510 -0.726", "H -2.410 1.955 -0.670", "H -0.599 3.798 0.109", "H 0.163 2.848 2.738", "H -0.046 0.273 4.154", "H 2.175 -0.469 2.668", "H 3.601 1.281 0.768", "H 1.300 1.978 -1.090", "H 1.720 -1.388 -0.323", "H 2.159 1.033 -3.339", "H -1.038 0.625 -1.816", "H -1.090 -0.740 -2.524", "H -0.192 -1.785 0.776", "H 3.368 -1.134 -0.387", "H -0.869 -2.558 -1.161", "H -1.876 -3.156 -2.214", "H 0.887 0.206 -2.978", "H -1.495 -1.293 2.380", "H 0.478 -3.183 0.684", "H 2.364 -0.373 -1.498"], "saddle 2": ["O -2.432 -1.449 1.380", "Si -1.139 -1.187 0.441", "N -1.149 0.143 -0.643", "Si 0.027 0.220 -1.882", "N 1.642 -0.036 -1.024", "Si 1.767 -1.568 -0.003", "N 1.478 -2.788 -1.177", "Si 0.032 -2.725 -2.089", "N -0.060 -1.199 -2.853", "N -1.276 -2.612 -0.761", "N 0.435 -1.480 1.074", "F -1.294 0.588 2.354", "O -2.003 2.571 0.896", "O 0.121 3.848 -0.223", "O 2.053 2.079 0.633", "O 1.123 1.167 3.037", "H -2.428 -0.756 2.081", "H -1.546 1.027 -0.298", "H 0.058 1.484 -2.620", "H 2.406 -0.015 -1.716", "H 3.076 -1.613 0.651", "H 1.898 -3.706 -1.014", "H -0.253 -3.888 -2.929", "H -0.588 -1.136 -3.727", "H -1.284 -3.488 -0.216", "H 0.617 -1.077 1.995", "H 1.741 1.798 1.530", "H -2.209 -2.563 -1.199", "H -1.778 1.862 1.566", "H -2.842 2.965 1.175", "H -0.691 3.438 0.167", "H 0.004 3.774 -1.183", "H 1.394 2.751 0.331", "H 1.817 0.805 -0.377", "H 1.123 1.786 3.782", "H 0.162 0.980 2.838"], "intermediate 1": ["O -3.690 -0.582 1.500", "Si -2.130 -0.193 1.087", "N -1.710 0.501 -0.456", "Si -0.383 -0.035 -1.388", "N 0.992 -0.254 -0.165", "Si 0.636 -1.440 1.207", "N 0.285 -2.911 0.395", "Si -0.944 -2.849 -0.813", "N -0.645 -1.622 -1.987", "N -2.275 -2.111 0.110", "N -0.754 -0.802 1.967", "F -2.200 1.299 1.916", "O 3.262 -0.483 -1.878", "O -0.697 3.537 1.333", "O 1.667 2.351 0.742", "O 3.090 2.257 -1.641", "H -4.134 0.089 2.041", "H -1.868 1.509 -0.505", "H 0.063 0.927 -2.400", "H 1.850 -0.537 -0.694", "H 1.816 -1.499 2.076", "H 1.031 -3.602 0.307", "H -1.226 -4.160 -1.412", "H -0.199 -1.883 -2.867", "H -2.567 -2.718 0.884", "H -0.553 -0.266 2.814", "H 2.219 2.434 1.534", "H -3.107 -1.984 -0.476", "H 4.106 -0.782 -1.510", "H 3.298 0.505 -1.844", "H -1.109 3.987 0.579", "H -1.288 2.783 1.532", "H 0.824 2.835 0.946", "H 1.231 0.681 0.244", "H 2.553 2.378 -0.825", "H 2.557 2.640 -2.354"], "saddle 3": ["O -3.656 -0.567 1.520", "Si -2.115 -0.107 1.143", "N -1.715 0.510 -0.424", "Si -0.408 -0.036 -1.378", "N 0.973 -0.248 -0.165", "Si 0.626 -1.439 1.200", "N 0.294 -2.910 0.386", "Si -0.935 -2.873 -0.832", "N -0.656 -1.618 -1.989", "N -2.279 -2.198 0.076", "N -0.753 -0.784 1.968", "F -2.193 1.360 1.965", "O 3.244 -0.499 -1.867", "O -0.672 3.603 1.303", "O 1.669 2.352 0.738", "O 3.113 2.241 -1.632", "H -4.143 0.068 2.067", "H -1.970 1.490 -0.565", "H 0.018 0.936 -2.390", "H 1.828 -0.532 -0.700", "H 1.803 -1.495 2.074", "H 1.054 -3.587 0.298", "H -1.116 -4.184 -1.473", "H -0.207 -1.860 -2.875", "H -2.562 -2.774 0.873", "H -0.577 -0.371 2.886", "H 2.217 2.427 1.534", "H -3.115 -2.033 -0.490", "H 4.079 -0.811 -1.486", "H 3.295 0.488 -1.834", "H -1.079 4.034 0.536", "H -1.273 2.866 1.527", "H 0.837 2.857 0.933", "H 1.212 0.687 0.243", "H 2.568 2.369 -0.820", "H 2.594 2.636 -2.349"]}, "run_times": ["search by a learned potential (OrbMol-v2) plus a model of solvation (36 atoms): 1,159 s on 32 vCPUs (AMD EPYC).", "convergence of saddles, with the descents to their ends, by B3LYP-D4 in C-PCM water, in PySCF, 7 runs (36 atoms): 864 to 1,770 s each on 16 vCPUs (AMD EPYC, Intel Xeon).", "relaxation of the lowest candidates by B3LYP-D4 in C-PCM water, in PySCF, 3 runs (36 atoms): 611 to 1,009 s each on 16 vCPUs (AMD EPYC).", "vibrations by B3LYP-D4 in C-PCM water, in PySCF, 12 runs (36 atoms): 758 to 1,235 s each on 32 vCPUs (AMD EPYC, Intel Xeon).", "search by a learned potential (OrbMol-v2) plus a model of solvation, 3 runs (15 to 23 atoms): 135 to 409 s each on 16 vCPUs (AMD EPYC).", "relaxation of the lowest candidates by B3LYP-D4 in C-PCM water, in PySCF, 2 runs (21 to 23 atoms): 294 to 390 s each on 8 vCPUs (AMD EPYC, Intel Xeon).", "vibrations by B3LYP-D4 in C-PCM water, in PySCF, 2 runs (21 to 23 atoms): 511 to 595 s each on 16 vCPUs (AMD EPYC, Intel Xeon).", "relaxation of the lowest candidates by B3LYP-D4 in C-PCM water, in PySCF, 2 runs (2 to 15 atoms): 12 to 165 s each on 4 vCPUs (AMD EPYC, Intel Xeon).", "vibrations by B3LYP-D4 in C-PCM water, in PySCF, 2 runs (2 to 15 atoms): 7 to 311 s each on 4 vCPUs (AMD EPYC).", "search by a learned potential (OrbMol-v2) plus a model of solvation (2 atoms): 11 s on 4 vCPUs (AMD EPYC).", "def2-TZVPD single points in PySCF, in four functionals in SMD water, and in ωB97M-V also in C-PCM and a vacuum, 6 runs (36 atoms): 1,219 to 1,762 s each on 8 vCPUs (AMD EPYC).", "def2-TZVPD single points in PySCF, in four functionals in SMD water, and in ωB97M-V also in C-PCM and a vacuum, 4 runs (2 to 23 atoms): 11 to 874 s each on 4 vCPUs (AMD EPYC)."]}